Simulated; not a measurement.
{"formula": "Ce2CuSbS5", "space_group": "Ima2", "property": "lattice thermal conductivity", "of": {"temperature_K": 600}, "method": {"name": "the phonons' Boltzmann equation by relaxation times, with three-phonon and isotope scattering but none by spins, and wave-like tunnelling between branches, on forces from r²SCAN", "program": "The DFT code and phono3py 4.13, with our own scripts for the force constants", "known_error": "In our tests near 300 K, some in PBEsol, crystals that were too anharmonic for this method or had imaginary modes came out at 0.3 to 4 times the measured value."}, "notes": ["An element's sites are numbered in the order in which the structure lists them.", "Wavevectors q are in the reciprocal axes of the conventional cell. After ≡ comes the shortest equivalent one.", "The values leave out spin–orbit coupling.", "The remaining notes are on the crystal's structure and ground state.", "r²SCAN leaves the 4f electron of trivalent Ce at the Fermi level, which can make an insulator a metal. A partly filled 4f shell has several states in r²SCAN, and a calculation can end in one that is up to 0.1 eV per atom above the lowest.", "Beside the open 4f shell of trivalent Ce, Eu or Yb, the gap in r²SCAN usually opens at the 4f levels, and was 4 to 8 times too narrow in our tests on five oxides.", "r²SCAN can choose the wrong magnetic order, or give one to a crystal that really has none."], "caution": "Some of these results are doubtful; see the notes after them.", "values": {"conductivity_W_per_m_K": null}, "structure": {"cell": {"a": 13.255, "b": 7.535, "c": 7.65}, "sites": [["Ce", "4a", 0, 0, 0], ["Ce", "4b", 0.25, 0.139, 0.3849], ["Cu", "4a", 0, 0, 0.5339], ["Sb", "4b", 0.25, 0.6759, 0.2178], ["S", "4b", 0.25, 0.5094, 0.498], ["S", "8c", 0.1052, 0.1828, 0.6703], ["S", "8c", 0.1015, 0.6572, 0.8304]], "relaxed_in": "r²SCAN", "starting_structure": "a measured one from the Crystallography Open Database"}, "ground_state": {"method": "r²SCAN", "program": "dft", "energy_above_hull_meV_per_atom": 29, "magnetic_order": "antiferromagnetic"}, "notes_on_the_results": {"notes": ["The conductivity isn't settled, since the fitted force constants give imaginary phonons, among them one of 72i cm⁻¹ at the zone-boundary point q = (0, 0, 1) ≡ (1, 0, 0) (in the Brillouin zone of Ima2), with 73% of its kinetic energy on S (54% on S1 and 11% on S3) and 26% on Ce (26% on Ce1), so the crystal is probably unstable at 0 K in this method.", "With the imaginary modes simply left out, phono3py gives 0.45 W/(m K) at 600 K, as a mean over directions, with principal values from 0.44 to 0.45. That is by relaxation times and tunnelling, and without four-phonon scattering. It may be far off, and counts as no value. In our test in DFT, five real crystals with modes of up to 110i cm⁻¹ came out at 0.3 to 1.9 times their measured conductivities.", "The forces are those of the antiferromagnetic state that was calculated, at 0 K. Its spins then have less symmetry than the crystal, so the fit averages the force constants over their domains, and misses the harmonic forces by 0.8%. Heat that the spins carry is left out, and so is their scattering of phonons. That scattering would lower the lattice's part, above all where the spins are disordered. In our test at 300 K, MnF₂, MnO and MnTe, and NiO and Fe₂O₃ with a U, came out at 0.7 to 1.4 times their measured conductivities, but Cr₂O₃ at 3.4 times.", "Its harmonic spectrum, by frozen waves, isn't settled, since with the k-points and the smearing of the runs for the forces, and no atom moved, a moment ended 2.0 μB from its value in the relaxed crystal. So its stability isn't known, and the same may have spoilt the numbers here.", "The remaining notes are on the crystal's structure and ground state.", "The ground state's band edges weren't searched for again with spin–orbit coupling, so its gap with that may be too wide."]}, "run_times": {"this_property": ["Drawing of randomly displaced supercells: 2 s on 4 vCPUs (AMD EPYC).", "r²SCAN single point, 19 runs (spin-polarised): from 15 min (108 atoms, 24 k-points) to 80 min (180 atoms, 12 k-points) on 32 vCPUs (Intel Xeon), summing to 11 h.", "r²SCAN single point, 25 runs (spin-polarised): from 7.4 min (108 atoms, 12 k-points) to 71 min (144 atoms, 16 k-points) on 16 vCPUs, summing to 12 h.", "PBEsol+U single point, with its SCF unconverged, 3 runs (36 atoms, spin-polarised): from 22 min (15 k-points) to 31 min (18 k-points) on 16 vCPUs (Intel Xeon), summing to 82 min.", "PBEsol+U single point, 4 runs (36 atoms, spin-polarised): from 4.5 min (15 k-points) to 54 min (18 k-points) on 16 vCPUs, summing to 1.7 h.", "PBEsol+U single point (36 atoms, 75 k-points, spin-polarised): 50 min on 32 vCPUs (Intel Xeon).", "PBEsol+U search for the lowest filling of the orbitals, 2 runs (36 atoms, 4 k-points, spin-polarised, light settings): 11 to 38 min each on 16 vCPUs.", "PBEsol+U relaxation, with its SCF unconverged (36 atoms, 15 k-points, spin-polarised, 2 steps): 14 min on 16 vCPUs (Intel Xeon).", "PBEsol+U relaxation, 2 runs (36 atoms, spin-polarised): 22 min (18 k-points, 12 steps) and 2.4 h (15 k-points, 11 steps) on 16 vCPUs (Intel Xeon).", "PBEsol+U single point with band energies, 3 runs (36 atoms, 75 k-points, spin-polarised): from 4.6 min (bands at 15 k-points) to 18 min (bands at 53 k-points) on 16 vCPUs, summing to 29 min.", "PBEsol+U DFPT permittivity and Born charges with their ground state (36 atoms, 32 k-points, 240-point k-mesh for the field's response in a reduced basis, spin-polarised): 44 min on 32 vCPUs (Intel Xeon).", "phono3py, harmonic phonons, after a fit of force constants to given forces (18 atoms, 490 q-points): 2.2 min on 16 vCPUs (AMD EPYC).", "phono3py, phonon Boltzmann transport by relaxation times with three-phonon scattering, after a fit of force constants to given forces (18 atoms, 490 q-points): 3.7 min on 16 vCPUs (AMD EPYC).", "Together these used 717 vCPU-hours."]}}